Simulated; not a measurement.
{"property": "core-level binding energies and their shifts (XPS)", "surface": "bare Ru(0001)", "species": "S (sulfur atom), adsorbed whole. It is bonded to 3 Ru of the surface, in a hollow with an atom of the next layer beneath it.", "structure_from": "r²SCAN+rVV10 in our DFT code relaxed it, after a search with a learned potential. It's the lowest structure found in which the adsorbate stays whole, and its reactions, which may lead lower, weren't searched for. In that functional it lies at -6.03 eV from the clean slab and the free adsorbate.", "series": ["Core levels after adsorption of single atoms on bare Ru(0001), changing the element", "Core levels after adsorption of S on the close-packed faces of bare metals, changing the metal", "Core levels after adsorption of S on the metals, nitrides and oxides that meet in selective deposition, changing the surface", "Core levels after adsorption of S on Ru(0001), changing how the surface is ended"], "slab": "The slab was cut from the bulk crystal, with 4 atomic layers. The lowest 2 are held at the bulk's places. Here its cell has 64 Ru and S in all, on 1.01 nm², which makes 0.99 of the added species per nm².", "definition": "A binding energy is the energy that takes one electron out of that atom's core shell, with the other electrons relaxed and the nuclei held, as in the main line of an X-ray photoelectron spectrum (XPS). It counts from the Fermi level. For a shift from a gas, the clean face's work function is added. A shift is this line less the other, so that a positive one is a higher binding energy. Its initial-state part is the change in the depth of the shell's Kohn–Sham level without a hole, and its final-state part is the rest, which is negative where the hole is better screened. Satellites, multiplets and vibrations are left out.", "method": "Plane-wave PAW DFT in VASP 6.6.1, in r²SCAN, RPBE and PBEsol, all on that one structure, with a cutoff of 450 eV, real-space projectors, Gaussian smearing of 0.15 eV, a shifted 3×3 mesh, and the Coulomb kernel cut off across the vacuum. The PAW files are Ru and S_GW. Each energy is the difference of two self-consistent total energies, with and without the hole (ΔSCF). The hole is spherical and has no spin, and the rest of the core is frozen. The runs have no spin. The electron goes to the Fermi level. Our own classical correction, for a charge and its mirror image with the calculated dipole, takes out the repulsion of the hole's periodic images. Charges are Bader's, from critic2, and count the hole's own. They're only a rough guide to a shift, since a hole makes its atom's basin swell, and the border between two atoms of one element moves easily. So a species' gain of Bader electrons overstates what the hole draws from the slab, most of all where its atom is bonded to the surface. A bond here is a distance within about 0.4 Å of the sum of two covalent radii.", "scale": "The calculation gives only differences, so each functional is made to match one measured line of each element, which no shift depends on: S 2p3/2 at 170.2 eV in H2S gas (as given by Jolly, 1980); Ru 3d5/2 at 280 eV from the Fermi level in ruthenium (as given by the X-Ray Data Booklet).", "known_errors": "Our lab check was on faces of metals, clean and with atoms or small molecules. r²SCAN missed 19 measured shifts of the substrate's own top atoms by 0.07 eV on average, or 20% of their mean size (RPBE by 0.06 eV and PBEsol by 0.06 eV), and by 0.1 at most, and had the right sign in 15 of the 15 of 0.2 eV or more. It missed 34 binding energies by 0.20 eV on average, or 0.05% (RPBE by 0.26 eV and PBEsol by 0.27 eV), and by 0.7 at most. In a change of those from one species or surface to another it missed by 0.29 eV, or 23% of the changes' mean size. That met our own marks. On the molecules by which we chose the PAW files, r²SCAN's shifts differed on average from those of all-electron PySCF, whose whole core relaxes, by 0.29 eV for S (6%; 6 molecules; 0.05 eV in the final-state part alone) and 0.34 eV for Ru (5%; 3 molecules; 0.07 eV in the final-state part alone). In tests on Al, Cu or Ru, a line moved by 0.02 eV on average and 0.07 at most with the holes twice as far apart, at the same coverage (6 holes, in PBEsol); by 0.01 eV on average and 0.02 at most with a finer k-mesh (6 holes, in PBEsol); by 0.04 eV on average and 0.14 at most with a cutoff of 600 eV and exact projectors (6 holes, in r²SCAN). At the top of a tall species the holes' distance moved one by 0.11 eV. No thicker slab of a metal was tested. No shift of a surface species from a free molecule was checked against measurements, and such a one also has the error of the face's vacuum level. The lines are for this coverage, and include the field of the species in the other cells. In three PBEsol tests outside metals, a quarter of the coverage moved a line by 0.14 to 0.37 eV, or 14 to 27% of the species' change to the vacuum level. A line also depends on its structure: bonds 0.02 Å shorter moved one molecule's Hf 4f by 0.22 eV.", "substrate": {"about": "Its own lines are of a hole in a supercell of 96 atoms of the bulk crystal, at the slab's calculated lattice. The scales' crystals have lattices of their own, so even a pure metal's line can differ a little from the one that sets its scale.", "binding_energy_eV": {"Ru 3d5/2": {"r²SCAN": 279.99, "RPBE": 280.0, "PBEsol": 279.99}}, "clean_face's_work_function_eV": {"r²SCAN": 5.05, "RPBE": 4.87, "PBEsol": 5.17}, "work_function_with_the_species_in_r²SCAN_eV": 5.1}, "lines": [{"line": "S 2p3/2", "atom": "S1", "which_is": "S, bonded to 3 Ru of the surface", "atoms_like_it_with_itself": 1, "bond_lengths_ang": {"surface Ru": [2.3, 2.3, 2.3]}, "height_over_the_clean_face's_outermost_heavy_atom_ang": 1.7, "binding_energy_eV": {"r²SCAN": 161.5, "RPBE": 161.6, "PBEsol": 161.7}, "shifts": [{"from": "free H2S's S bonded to 2 H", "eV": {"r²SCAN": -3.65, "RPBE": -3.73, "PBEsol": -3.33}, "initial-state_part_in_r²SCAN_eV": 1.0, "final-state_part_in_r²SCAN_eV": -4.65}], "in_r²SCAN": {"bader_charge_without_and_with_the_hole_e": [-0.46, -0.44], "species'_gain_of_bader_electrons_with_the_hole": 0.98, "correction_for_the_hole's_images_already_included_eV": 0.0}}, {"line": "Ru 3d5/2", "atom": "Ru2", "which_is": "surface Ru bonded to 9 Ru, and to S of the species", "atoms_like_it_with_itself": 3, "bond_lengths_ang": {"Ru": "2.59 to 2.87", "species S": [2.3]}, "height_over_the_clean_face's_outermost_heavy_atom_ang": 0.1, "binding_energy_eV": {"r²SCAN": 279.73, "RPBE": 279.74, "PBEsol": 279.74}, "shifts": [{"from": "the substrate's own line", "eV": {"r²SCAN": -0.26, "RPBE": -0.26, "PBEsol": -0.25}, "initial-state_part_in_r²SCAN_eV": -0.21, "final-state_part_in_r²SCAN_eV": -0.05}], "in_r²SCAN": {"bader_charge_without_and_with_the_hole_e": [0.07, -0.23], "correction_for_the_hole's_images_already_included_eV": 0.0}}], "agreement_of_the_functionals": {"shifts_whose_sign_they_agree_on": 2, "shifts_whose_sign_they_disagree_on": 0, "their_mean_span": "0.21 eV, or 11% of the shifts' mean size"}, "clean_face's_top_atoms'_binding_energies_in_r²SCAN_eV": ["Ru bonded to 9 Ru, 0.0 Å deep: 279.65", "Ru bonded to 12 Ru, 2.0 Å deep: 280.16"], "structure": {"about": "In Å, with z along the outward normal. The atoms with lines are numbered, and the rest of the species and the slab's nearest atoms follow.", "cell_ang": [[10.788, 0.0, 0.0], [-5.394, 9.343, 0.0], [0.0, 0.0, 18.0]], "atoms": ["S1 0.00 0.00 0.00", "Ru2 0.00 1.65 -1.60", "Ru 1.43 -0.82 -1.61", "Ru -1.43 -0.83 -1.60", "Ru -1.33 2.33 -3.71", "Ru 1.35 2.33 -3.72", "Ru -1.34 3.88 -1.67", "Ru 1.34 3.88 -1.67", "Ru 0.01 0.00 -3.74", "Ru -2.72 1.58 -1.68", "Ru 2.74 1.58 -1.67", "Ru 0.00 -3.16 -1.67"]}, "run_times": ["the ground state of a slab in VASP, in PBEsol and then RPBE and then r²SCAN (65 atoms): 1,310 s on 16 vCPUs (AMD EPYC).", "a core hole of a slab in VASP, in PBEsol and then RPBE and then r²SCAN, 2 runs (65 atoms): 1,035 to 1,247 s each on 16 vCPUs (AMD EPYC)."]}